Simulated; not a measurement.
{"formula": "YVGe", "space_group": "P4/nmm", "property": "Bader charges", "method": {"name": "r²SCAN, with Bader's analysis of the density", "program": "our DFT code", "known_error": "In our tests on over 100 crystals, our DFT code's and VASP's mean charges of an element differed by 0.01 e in the median, and by about 0.3 e at most, in perchlorates, where our DFT code's match a calculation with all the electrons."}, "notes": ["A Bader charge is not an oxidation state: in a salt it's usually smaller, and in an alloy it also counts how the atoms share the space.", "Our own script averages the atoms' charges, and gives any maximum of the density on a bond between two like atoms of a non-metal or metalloid to those atoms.", "Electrons between the atoms, as in an electride, count as an atom's unless the density has a maximum there.", "The remaining notes are on the crystal's structure and ground state.", "r²SCAN can give a metal moments that are too large, or that the real one lacks, and can choose the wrong order."], "structure": {"origin_choice": 2, "cell": {"a": 3.885, "c": 7.727}, "sites": [["Y", "2c", 0.25, 0.25, 0.3476], ["V", "2a", 0.75, 0.25, 0], ["Ge", "2c", 0.25, 0.25, 0.7765]], "relaxed_in": "r²SCAN", "starting_structure": "a calculated one from the Alexandria database"}, "values": {"mean_charges_e": {"Y": 1.45, "V": 0.55, "Ge": -2.01}, "mean_basin_volumes_Å3": {"Y": 17.4, "V": 13.6, "Ge": 27.4}}, "ground_state": {"method": "r²SCAN", "program": "our DFT code", "energy_above_hull_meV_per_atom": 69, "magnetic_order": "ferromagnetic"}, "run_times": {"this_property": ["Our DFT code, r²SCAN single point with Bader charges (6 atoms, 784 k-points, spin-polarised): 48 s on 4 vCPUs (AMD EPYC)."]}}